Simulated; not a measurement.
{"formula": "C5H6O3", "space_group": "P2_12_12_1", "property": "electric field gradients and quadrupole couplings", "method": {"name": "r²SCAN+rVV10", "program": "dft", "known_error": "In our tests on 74 crystals, 83 quadrupole couplings of various elements lay typically 10% from the measured ones, and within 25% four times in five, though small ones can be far off."}, "notes": ["The gradients are for atoms at rest. Vzz is the tensor's principal value of largest size. A coupling is the size of eQVzz/h, for the isotope's tabulated quadrupole moment Q (Stone, IAEA, INDC(NDS)-0833, 2021). A site's number counts its element's sites in the structure's order.", "Our tests had no ²H. Where water or a CH₃, NH₃ or NH₄ group turns, a measured coupling is an average, and can be far smaller.", "The remaining notes are on the crystal's structure and ground state.", "In a crystal of molecules, the gap in r²SCAN+rVV10 was typically 35 to 45% narrower than by G₀W₀ in our tests."], "caution": "Some of these results are doubtful; see the notes after them.", "structure": {"cell": {"a": 5.07, "b": 6.885, "c": 13.796}, "sites": [["C", "4a", 0.1207, 0.051, 0.0122], ["C", "4a", 0.0681, 0.1181, 0.6245], ["C", "4a", 0.0963, 0.9483, 0.6939], ["C", "4a", 0.1525, 0.1611, 0.1813], ["C", "4a", 0.1203, 0.0499, 0.5216], ["H", "4a", 0.0627, 0.3428, 0.8179], ["H", "4a", -0.0308, 0.9463, 0.4981], ["H", "4a", 0.0865, 0.9922, 0.7698], ["H", "4a", 0.1299, 0.6777, 0.8691], ["H", "4a", 0.1187, 0.1669, 0.4682], ["H", "4a", 0.2056, 0.2334, 0.6442], ["O", "4a", 0.0169, 0.1385, 0.0938], ["O", "4a", 0.0097, 0.5639, 0.5605], ["O", "4a", 0.0524, 0.269, 0.2387]], "relaxed_in": "r²SCAN+rVV10", "starting_structure": "a measured one from the Crystallography Open Database"}, "values": {"sites": {"C1": {"Vzz_1e21_V_per_m2": -4.37, "asymmetry": 0.69}, "C2": {"Vzz_1e21_V_per_m2": -1.13, "asymmetry": 0.97}, "C3": {"Vzz_1e21_V_per_m2": 1.29, "asymmetry": 0.6}, "C4": {"Vzz_1e21_V_per_m2": -4.59, "asymmetry": 0.6}, "C5": {"Vzz_1e21_V_per_m2": 1.19, "asymmetry": 0.3}, "H1": {"Vzz_1e21_V_per_m2": 2.63, "asymmetry": 0.04, "isotope": "2H", "quadrupole_coupling_size_MHz": 0.182, "highest_NQR_line_MHz": 0.138}, "H2": {"Vzz_1e21_V_per_m2": 2.66, "asymmetry": 0.02, "isotope": "2H", "quadrupole_coupling_size_MHz": 0.184, "highest_NQR_line_MHz": 0.139}, "H3": {"Vzz_1e21_V_per_m2": 2.67, "asymmetry": 0.05, "isotope": "2H", "quadrupole_coupling_size_MHz": 0.185, "highest_NQR_line_MHz": 0.141}, "H4": {"Vzz_1e21_V_per_m2": 2.77, "asymmetry": 0.02, "isotope": "2H", "quadrupole_coupling_size_MHz": 0.192, "highest_NQR_line_MHz": 0.145}, "H5": {"Vzz_1e21_V_per_m2": 2.79, "asymmetry": 0.04, "isotope": "2H", "quadrupole_coupling_size_MHz": 0.192, "highest_NQR_line_MHz": 0.146}, "H6": {"Vzz_1e21_V_per_m2": 2.71, "asymmetry": 0.03, "isotope": "2H", "quadrupole_coupling_size_MHz": 0.187, "highest_NQR_line_MHz": 0.142}, "O1": {"Vzz_1e21_V_per_m2": 14.3, "asymmetry": 0.23, "Vzz_axis": "at 27° to its shortest bond (to C)", "isotope": "17O", "quadrupole_coupling_size_MHz": 8.84, "highest_NQR_line_MHz": 2.62}, "O2": {"Vzz_1e21_V_per_m2": -15.3, "asymmetry": 0.13, "Vzz_axis": "at 89° to its shortest bond (to C)", "isotope": "17O", "quadrupole_coupling_size_MHz": 9.47, "highest_NQR_line_MHz": 2.83}, "O3": {"Vzz_1e21_V_per_m2": -15.2, "asymmetry": 0.16, "Vzz_axis": "at 89° to its shortest bond (to C)", "isotope": "17O", "quadrupole_coupling_size_MHz": 9.4, "highest_NQR_line_MHz": 2.8}}}, "ground_state": {"method": "r²SCAN+rVV10", "program": "dft", "energy_above_hull_meV_per_atom": 186, "magnetic_order": "none"}, "notes_on_the_results": {"notes": ["By Löwdin's projections, O1's p orbital along the axis of Vzz holds 1.28 electrons, and the two across it 1.70 each on average; O2's p orbital along the axis of Vzz holds 1.81 electrons, and the two across it 1.46 each on average; O3's p orbital along the axis of Vzz holds 1.80 electrons, and the two across it 1.46 each on average. These counts move charge from anions to cations, so they compare only between sites with like neighbours, and to about 0.03 electron. In our tests such counts followed large changes of a gradient, but not always those of about 10%.", "Where the asymmetry is near 1, Vzz's sign and axis say little.", "The remaining notes are on the crystal's structure and ground state.", "The crystal's relaxation moved far from the starting structure.", "Its volume ends 10% smaller and its cell's b ends 8% shorter than in the measured structure from which it began. The calculation leaves out thermal and zero-point expansion.", "Learned potentials relaxed some other structures of this formula and put them higher, and DFT didn't calculate them, so one may still be lower."]}, "run_times": {"this_property": ["r²SCAN+rVV10 single point with electric field gradients (56 atoms, 80 k-points): 24 s on 16 vCPUs (Intel Xeon).", "r²SCAN+rVV10 single point (56 atoms, 80 k-points): 44 s on 16 vCPUs (Intel Xeon).", "Together these used 18 vCPU-minutes."]}}